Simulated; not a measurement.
{"formula": "HgC10N2H8Br2", "space_group": "Cmmm", "property": "effective masses", "method": {"name": "r²SCAN+rVV10 without spin–orbit coupling or phonons, as the bare bands' conductivity masses, averaged over each edge's carriers at 300 K", "program": "The DFT code and BoltzTraP2 26.3.1", "known_error": "In our tests against HSE06 with spin–orbit coupling, r²SCAN's mean masses were 8% off for the electrons of 12 semiconductors and 13% off for the holes of nine, which were mostly too light."}, "notes": ["The layers lie in the ac plane.", "A carrier's mass is the harmonic mean over directions.", "The distance to the next band is the least at one k-point, among the states within 0.1 eV of the edge.", "Spin–orbit coupling on its heavy atoms can change the masses markedly.", "Coordinates of k are in the reciprocal axes of the conventional cell.", "The remaining notes are on the crystal's structure and ground state.", "The gap in r²SCAN+rVV10 is typically 20 to 30% too narrow, by our tests."], "structure": {"cell": {"a": 11.62, "b": 12.635, "c": 3.869}, "sites": [["N", "4g", 0.1966, 0, 0], ["H", "8p", 0.0846, 0.3289, 0], ["H", "8p", 0.203, 0.1625, 0], ["Hg", "2a", 0, 0, 0], ["C", "4g", 0.4364, 0, 0], ["C", "8p", 0.1263, 0.4055, 0], ["C", "8p", 0.2452, 0.4088, 0], ["Br", "4j", 0, 0.1703, 0.5]], "relaxed_in": "r²SCAN+rVV10", "starting_structure": "a measured one from the Crystallography Open Database"}, "values": {"electron_mass_mₑ": 2.9, "electron_masses_by_direction_mₑ": {"along c": 1.7, "along a": 2.3, "along b": 35}, "electron_mass_within_layers_mₑ": 2.0, "electron_density_of_states_mass_mₑ": 3.6, "effective_density_of_conduction_states_at_300_K_per_cm3": 1.7e+20, "conduction_bottom_at": "zone-boundary point k = (0, 1, 0.5)", "distance_to_the_next_conduction_band_eV": 1.14, "hole_mass_mₑ": 1.3, "hole_masses_by_direction_mₑ": {"along c": 0.45, "along b": 18, "along a": 29}, "hole_mass_within_layers_mₑ": 0.88, "hole_density_of_states_mass_mₑ": 3.2, "effective_density_of_valence_states_at_300_K_per_cm3": 1.4e+20, "valence_top_at": "zone-boundary point k = (0, 1, 0)", "distance_to_the_next_valence_band_eV": 0.06}, "ground_state": {"method": "r²SCAN+rVV10", "program": "dft", "energy_above_hull_meV_per_atom": 251, "magnetic_order": "none"}, "run_times": {"this_property": ["r²SCAN+rVV10 single point with band energies, 5 runs (23 atoms, 40 k-points): from 8 s (bands at 46 k-points) to 19 s (bands at 320 k-points) on 16 vCPUs (AMD EPYC), summing to 65 s.", "BoltzTraP2, band interpolation and Boltzmann transport (23 atoms, 3 bands, 459 irreducible k-points): 4 s on 4 vCPUs (AMD EPYC).", "Together these used 18 vCPU-minutes."]}}